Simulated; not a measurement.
{"formula": "Rb3Au3As2", "space_group": "R-3m", "property": "band gap", "method": {"name": "HSE06, without phonons or spin–orbit coupling, but for the values that name the coupling", "program": "dft", "known_error": "In our tests on 150 semiconductors to which it gave 1 to 4 eV, HSE06 missed the measured gap by 0.3 eV on average, and was up to about 1 eV too narrow in ionic ones."}, "notes": ["The change that spin–orbit coupling makes to the gap is from HSE06 made self-consistent with it.", "In our tests on 16 gaps under 4 eV, HSE06 with the coupling was 0.2 eV narrower than measured on average, and it can be 1 eV narrower in an ionic crystal.", "Coordinates of k are in the reciprocal axes of the conventional cell."], "structure": {"cell": {"a": 6.266, "c": 20.596}, "sites": [["Rb", "3a", 0, 0, 0], ["Rb", "6c", 0, 0, 0.4149], ["Au", "9d", 0.5, 0, 0.5], ["As", "6c", 0, 0, 0.2506]], "relaxed_in": "r²SCAN+rVV10", "starting_structure": "a calculated one, made by putting other elements into a structure from the Materials Project or the Crystallography Open Database and relaxing it with the learned potential PET-OMat"}, "values": {"band_gap_eV": 1.69, "gap_type": "indirect", "valence_top_at": "zone-boundary point k = (0, 0.5, 1)", "conduction_bottom_at": "zone-boundary point k = (0, 0, 1.5)", "least_direct_gap_eV": 1.89, "least_direct_gap_at": "zone-boundary point k = (0, 0.5, 1)", "band_gap_with_spin_orbit_eV": 1.61, "least_direct_gap_with_spin_orbit_eV": 1.64}, "ground_state": {"method": "r²SCAN+rVV10", "program": "dft", "energy_above_hull_meV_per_atom": 0, "band_gap_eV": 1.39, "band_gap_with_spin_orbit_eV": 1.27, "magnetic_order": "none"}, "run_times": {"this_property": ["HSE06 single point with band energies, 2 runs (8 atoms): 6 s (16 k-points, bands at 1 k-point) and 28 s (108 k-points, bands at 3 k-points) on 16 vCPUs (AMD EPYC).", "HSE06+SOC single point with band energies (8 atoms, 16 k-points, bands at 1 k-point): 2.4 min on 16 vCPUs (Intel Xeon).", "Together these used 48 vCPU-minutes."]}}